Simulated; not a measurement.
{"formula": "CuZrS3", "space_group": "P2_1/m", "property": "effective masses", "method": {"name": "r²SCAN without spin–orbit coupling or phonons, as the bare bands' conductivity masses, averaged over each edge's carriers at 300 K", "program": "The DFT code and BoltzTraP2 26.3.1", "known_error": "We have no test on magnets, whose masses depend strongly on the functional."}, "notes": ["A carrier's mass is the harmonic mean over directions.", "The distance to the next band is the least at one k-point, among the states within 0.1 eV of the edge.", "The moments are held in their order, which a real crystal may have lost at 300 K. Another order, even of nearly the same energy, can halve or double a heavy mass.", "The remaining notes are on the crystal's structure and ground state.", "r²SCAN can choose the wrong magnetic order, or give one to a crystal that really has none."], "caution": "Some of these results are doubtful; see the notes after them.", "structure": {"cell": {"a": 3.619, "b": 8.04, "c": 6.127, "beta": 98.81}, "sites": [["Cu", "2a", 0, 0, 0], ["Zr", "2e", 0.2576, 0.25, 0.5089], ["S", "2e", 0.8547, 0.25, 0.8287], ["S", "4f", 0.2969, 0.5587, 0.6938]], "relaxed_in": "r²SCAN", "starting_structure": "a calculated one from the Alexandria database"}, "values": {"electron_mass_mₑ": 2.3, "electron_masses_by_direction_mₑ": {"at 15° from c": 1.6, "along b": 2.6, "at 15° from the normal to the bc plane": 3.7}, "electron_density_of_states_mass_mₑ": 4.0, "effective_density_of_conduction_states_at_300_K_per_cm3": 2e+20, "distance_to_the_next_conduction_band_of_its_spin_eV": 0.02, "hole_mass_mₑ": 0.8, "hole_masses_by_direction_mₑ": {"at 12° from c": 0.5, "along b": 0.8, "at 12° from the normal to the bc plane": 2.2}, "hole_density_of_states_mass_mₑ": 2.3, "effective_density_of_valence_states_at_300_K_per_cm3": 8.9e+19, "distance_to_the_next_valence_band_of_its_spin_eV": 0.01}, "ground_state": {"method": "r²SCAN", "program": "dft", "energy_above_hull_meV_per_atom": 83, "magnetic_order": "antiferromagnetic"}, "notes_on_the_results": {"notes": ["The gap of these bands, 0.10 eV, is well under HSE06's, 0.84, but HSE06 can overstate the gaps of such compounds, so either may be the nearer.", "The magnetic cell is twice as large as the crystal's primitive cell. That folds the bands, so the next band can be the same one, brought from another wavevector.", "The remaining notes are on the crystal's structure and ground state.", "Calculated moments can open a gap as narrow as this crystal's in one that is really a metal, as r²SCAN's do in TaSe₂, though a real gap may also be wider."]}, "run_times": {"this_property": ["r²SCAN single point with band energies, 7 runs (20 atoms, 264 k-points, spin-polarised): from 30 s (bands at 2 k-points) to 92 s (bands at 320 k-points) on 16 vCPUs (AMD EPYC), summing to 6.9 min.", "BoltzTraP2, band interpolation and Boltzmann transport (20 atoms, 12 bands, 715 irreducible k-points): 26 s on 4 vCPUs (Intel Xeon).", "Together these used 1.9 vCPU-hours."]}}